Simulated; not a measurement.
{"material": "amorphous La₀.₇Sr₀.₃O₁.₃₅ on GaN", "family": "amorphous insulators on GaN and silicon carbide", "design": {"channel": "GaN", "host": "La", "guest": "Sr", "share": 0.3, "nitrogen": 0}, "what": "one cell of amorphous La₀.₇Sr₀.₃O₁.₃₅", "formula": "La28Sr12O54", "method": "Quenched from the melt with the learned potential PET-MAD, which also gave the vibrations, and relaxed with its cell in r²SCAN (our DFT code). The gap with vibrations is from one snapshot, so its difference from the gap at rest is noisy. A gap is at Γ. It passes over one filled level for every 20 anions, and up to as many empty ones that are spread over fewer than ten atoms. The optical permittivity is from r²SCAN in VASP.", "check_against_measurements": {"summary": "Barriers for holes were compared with 18 photoemission values from three groups, mostly of simple oxides on GaN. A change of insulator within one group's values was 0.63 eV off, against 1.03 eV for predicting no change, but among the metal oxides alone it was hardly better than predicting no change. Barriers for electrons failed the same check (1.6 eV off, no better than no change), and oxynitrides, the interface's own dipole and the other properties are unchecked.", "properties": {"barrier for holes": {"bar": "missed, with an error in a change of 0.63 eV, where 0.5 was allowed and predicting no change gives 1.03", "least_change_taken_as_resolved": "0.65 eV"}}, "failed": {"barrier for electrons": "an error in a change of 1.63 eV, against a bar of 0.50 and 1.60 for predicting no change"}}, "known_limit": "Against 12 measured cases on GaN and SiC, ten of this method's conduction edges were within about 0.8 eV, as often high as low. MgO's was about 3 eV too low, and that of an oxide of Al and Ti 1.5 eV too high. So a change in the barrier for electrons between insulators was no better than predicting none.", "caveats": ["By our own rule, a cell is partly crystallised if its cations' strongest Bragg peak is over half a perfect crystal's. Glassy ones have 0.15 to 0.4 of it, and some lie between.", "The hybrid's gaps of these glasses can miss those of real films by about 2 eV either way. Silica's is 9.9 eV against a measured 8.9 (Afanas'ev and Stesmans, 2000), and MgO's barriers on GaN are 2.3 eV for holes and 0.1 for electrons, against a measured 1.2 and 2.8 (Supardan and colleagues, 2019)."], "quench_ps": 13.8, "partly_crystallised": false, "density_g_cm3": 5.114, "optical_permittivity_zz": 3.692, "gap_ev": {"r2scan": 2.947, "hse06": 3.898, "dielectric_dependent_pbe0": 4.801, "dielectric_dependent_pbe0_with_vibrations": 4.552}, "cations": {"La": {"anions_around": 5.821, "median_bond_angstrom": 2.421}, "Sr": {"anions_around": 5.333, "median_bond_angstrom": 2.535}}, "largest_force_left_ev_angstrom": 0.036, "structure_from_learned_potential": {"lattice_angstrom": [[12.34, 0.0, 0.0], [0.0, 12.34, 0.0], [0.0, 0.0, 12.34]], "sites_fractional": [["O", 0.6456, 0.2795, 0.3176], ["La", 0.0958, 0.3113, 0.1645], ["Sr", 0.9962, 0.8092, 0.0578], ["Sr", 0.8822, 0.29, 0.704], ["La", 0.2801, 0.4617, 0.3235], ["Sr", 0.3025, 0.6802, 0.5025], ["O", 0.6616, 0.918, 0.9716], ["O", 0.8471, 0.4514, 0.8099], ["La", 0.9918, 0.4381, 0.4525], ["O", 0.3077, 0.3152, 0.4715], ["La", 0.8015, 0.5801, 0.1724], ["La", 0.6076, 0.4766, 0.479], ["La", 0.5519, 0.3842, 0.1764], ["O", 0.1662, 0.0376, 0.802], ["O", 0.351, 0.5935, 0.9413], ["La", 0.7606, 0.2188, 0.4601], ["O", 0.8997, 0.864, 0.4758], ["La", 0.7574, 0.9508, 0.6006], ["Sr", 0.4715, 0.4338, 0.7413], ["O", 0.1133, 0.6777, 0.9408], ["O", 0.7013, 0.221, 0.7769], ["O", 0.345, 0.5753, 0.6724], ["O", 0.3211, 0.6467, 0.3048], ["Sr", 0.7208, 0.8604, 0.1445], ["La", 0.7966, 0.5574, 0.6597], ["O", 0.8739, 0.168, 0.3277], ["Sr", 0.0358, 0.1092, 0.9824], ["La", 0.5283, 0.7204, 0.6529], ["La", 0.4708, 0.2475, 0.4096], ["O", 0.6207, 0.0828, 0.5082], ["O", 0.5173, 0.6432, 0.4752], ["Sr", 0.4999, 0.9552, 0.4115], ["O", 0.3121, 0.3379, 0.8087], ["La", 0.0366, 0.6827, 0.3295], ["La", 0.0178, 0.0576, 0.6888], ["O", 0.7174, 0.7583, 0.6105], ["La", 0.3332, 0.4058, 0.0012], ["O", 0.5248, 0.4225, 0.9405], ["O", 0.4505, 0.5367, 0.1369], ["La", 0.5662, 0.1528, 0.6811], ["O", 0.6125, 0.5437, 0.6646], ["O", 0.4741, 0.438, 0.3491], ["O", 0.5836, 0.7327, 0.8388], ["O", 0.5377, 0.3143, 0.5757], ["Sr", 0.7714, 0.7929, 0.8492], ["La", 0.7599, 0.738, 0.4146], ["O", 0.3876, 0.0418, 0.9917], ["O", 0.15, 0.1329, 0.241], ["O", 0.3924, 0.2854, 0.1757], ["O", 0.3727, 0.8212, 0.7773], ["O", 0.8981, 0.9097, 0.7214], ["La", 0.9874, 0.7683, 0.6217], ["O", 0.6976, 0.1835, 0.0295], ["La", 0.9691, 0.5641, 0.905], ["La", 0.797, 0.2406, 0.1689], ["O", 0.3695, 0.0979, 0.3544], ["O", 0.934, 0.1463, 0.826], ["O", 0.9141, 0.6254, 0.51], ["O", 0.1547, 0.5475, 0.4531], ["O", 0.2157, 0.2236, 0.0267], ["O", 0.4134, 0.0595, 0.7415], ["O", 0.6334, 0.6844, 0.1229], ["O", 0.8709, 0.1019, 0.5645], ["La", 0.3212, 0.1148, 0.156], ["La", 0.2572, 0.6821, 0.8039], ["O", 0.9652, 0.5254, 0.2667], ["La", 0.5016, 0.9258, 0.8782], ["La", 0.7678, 0.0668, 0.9052], ["La", 0.5397, 0.612, 0.9781], ["O", 0.7298, 0.4171, 0.1091], ["La", 0.5126, 0.6594, 0.2817], ["O", 0.9491, 0.2655, 0.068], ["O", 0.2081, 0.4649, 0.1327], ["O", 0.6895, 0.5753, 0.3315], ["La", 0.297, 0.1521, 0.8621], ["O", 0.9154, 0.6668, 0.7628], ["O", 0.1744, 0.7772, 0.6421], ["Sr", 0.7073, 0.3518, 0.9207], ["O", 0.1174, 0.3399, 0.3457], ["O", 0.6224, 0.8344, 0.3223], ["O", 0.1302, 0.0331, 0.5299], ["Sr", 0.2487, 0.6569, 0.1108], ["O", 0.4088, 0.8523, 0.5428], ["La", 0.2854, 0.9384, 0.6494], ["O", 0.8612, 0.6715, 0.0018], ["O", 0.0509, 0.3285, 0.5947], ["La", 0.1899, 0.18, 0.4209], ["O", 0.867, 0.7507, 0.2504], ["O", 0.6484, 0.9851, 0.7516], ["Sr", 0.226, 0.4046, 0.6284], ["O", 0.1153, 0.7701, 0.1994], ["O", 0.8978, 0.9744, 0.0242], ["Sr", 0.977, 0.0174, 0.3888], ["O", 0.8022, 0.396, 0.5371]]}, "structure_after_r2scan": {"lattice_angstrom": [[12.383, 0.298, 0.309], [0.298, 12.472, 0.201], [0.309, 0.201, 12.222]], "sites_fractional": [["O", 0.6541, 0.2821, 0.3168], ["La", 0.0933, 0.3189, 0.1712], ["Sr", 0.9877, 0.8001, 0.0453], ["Sr", 0.8899, 0.2821, 0.6999], ["La", 0.2864, 0.4663, 0.3223], ["Sr", 0.299, 0.6836, 0.5022], ["O", 0.6546, 0.9158, 0.969], ["O", 0.8505, 0.4442, 0.8034], ["La", 0.9949, 0.4427, 0.4525], ["O", 0.3127, 0.3207, 0.4786], ["La", 0.8022, 0.5739, 0.1711], ["La", 0.6062, 0.48, 0.4801], ["La", 0.5549, 0.3884, 0.1738], ["O", 0.1578, 0.0431, 0.8157], ["O", 0.3577, 0.5873, 0.9312], ["La", 0.7635, 0.2252, 0.4647], ["O", 0.9061, 0.8645, 0.4644], ["La", 0.7601, 0.9528, 0.5955], ["Sr", 0.4682, 0.4369, 0.7453], ["O", 0.1048, 0.6623, 0.9321], ["O", 0.6979, 0.2192, 0.7752], ["O", 0.333, 0.5698, 0.6705], ["O", 0.3156, 0.6534, 0.3036], ["Sr", 0.7173, 0.8524, 0.137], ["La", 0.7939, 0.5537, 0.6574], ["O", 0.8835, 0.1796, 0.3299], ["Sr", 0.0271, 0.1049, 0.9847], ["La", 0.5247, 0.7237, 0.6515], ["La", 0.4765, 0.2497, 0.4114], ["O", 0.6234, 0.0871, 0.5091], ["O", 0.507, 0.6425, 0.4772], ["Sr", 0.505, 0.9602, 0.4168], ["O", 0.3158, 0.3336, 0.8148], ["La", 0.036, 0.6777, 0.3133], ["La", 0.0146, 0.0362, 0.6985], ["O", 0.7072, 0.766, 0.6006], ["La", 0.3376, 0.4004, 0.0044], ["O", 0.5291, 0.4172, 0.947], ["O", 0.4461, 0.5431, 0.1385], ["La", 0.5641, 0.1553, 0.6857], ["O", 0.6091, 0.5455, 0.6683], ["O", 0.48, 0.444, 0.3506], ["O", 0.581, 0.7349, 0.8376], ["O", 0.5439, 0.3168, 0.5741], ["Sr", 0.7646, 0.7892, 0.8427], ["La", 0.7622, 0.7417, 0.4083], ["O", 0.3826, 0.0414, 0.9987], ["O", 0.1526, 0.1389, 0.2609], ["O", 0.3994, 0.2901, 0.1857], ["O", 0.3667, 0.8213, 0.7835], ["O", 0.8947, 0.8955, 0.7169], ["La", 0.9896, 0.7587, 0.6088], ["O", 0.7011, 0.1842, 0.0345], ["La", 0.9624, 0.5567, 0.9001], ["La", 0.8012, 0.2388, 0.1677], ["O", 0.3758, 0.1056, 0.3643], ["O", 0.9267, 0.1385, 0.8283], ["O", 0.9069, 0.6244, 0.5031], ["O", 0.1501, 0.5532, 0.4618], ["O", 0.2243, 0.2341, 0.0388], ["O", 0.4089, 0.0596, 0.7439], ["O", 0.6292, 0.6792, 0.1193], ["O", 0.8753, 0.1011, 0.5678], ["La", 0.3244, 0.1237, 0.169], ["La", 0.2518, 0.6809, 0.8029], ["O", 0.9682, 0.5175, 0.2594], ["La", 0.496, 0.9237, 0.8779], ["La", 0.7591, 0.0632, 0.9062], ["La", 0.5421, 0.6062, 0.9749], ["O", 0.7338, 0.4179, 0.1032], ["La", 0.5106, 0.6637, 0.2815], ["O", 0.9572, 0.2683, 0.0683], ["O", 0.2122, 0.4668, 0.1377], ["O", 0.693, 0.5822, 0.334], ["La", 0.2894, 0.1507, 0.8694], ["O", 0.9131, 0.6569, 0.7517], ["O", 0.17, 0.7862, 0.6449], ["Sr", 0.7121, 0.3464, 0.9169], ["O", 0.1297, 0.3503, 0.3475], ["O", 0.6186, 0.8342, 0.3169], ["O", 0.134, 0.0369, 0.5402], ["Sr", 0.257, 0.653, 0.1044], ["O", 0.4077, 0.8537, 0.5442], ["La", 0.284, 0.9401, 0.6549], ["O", 0.8536, 0.6703, 0.994], ["O", 0.0622, 0.3198, 0.5865], ["La", 0.1905, 0.1935, 0.4397], ["O", 0.8673, 0.7424, 0.2367], ["O", 0.6467, 0.9868, 0.7504], ["Sr", 0.2251, 0.4096, 0.6311], ["O", 0.112, 0.7648, 0.1802], ["O", 0.8911, 0.9737, 0.0247], ["Sr", 0.9928, 0.028, 0.3921], ["O", 0.8088, 0.3957, 0.5386]]}, "run_times": ["r²SCAN and HSE06 on the channel's crystal in our DFT code (4 atoms): 11 s on 16 vCPUs (Intel Xeon).", "melt, quench and vibrations of the glass with PET-MAD, 6 runs (94 atoms): 1,243 to 1,308 s each on 4 vCPUs (AMD EPYC).", "r²SCAN relaxation of the glass in our DFT code, 6 runs (94 atoms): 327 to 1,416 s each on 16 vCPUs (Intel Xeon).", "levels of the glass in our DFT code, once with HSE06 and twice with dielectric-dependent PBE0, 6 runs (94 atoms): 475 to 871 s each on 16 vCPUs (Intel Xeon).", "melt and quench of the insulator on the channel with PET-MAD, 10 runs (271 atoms): 1,088 to 3,367 s each on 16 vCPUs (AMD EPYC).", "r²SCAN relaxation of the stack in our DFT code, 10 runs (361 atoms): 724 to 1,873 s each on 16 vCPUs (Intel Xeon)."]}